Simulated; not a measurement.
{"formula": "MgZnSe2", "space_group": "Pnma", "property": "lattice thermal conductivity", "of": {"temperature_K": 600}, "method": {"name": "the phonons' Boltzmann equation by relaxation times, with three-phonon and isotope scattering, and wave-like tunnelling between branches, on forces from r²SCAN+rVV10", "program": "The DFT code and phono3py 4.13, with our own scripts for the force constants", "known_error": "In our tests near 300 K, some in PBEsol, crystals that were too anharmonic for this method or had imaginary modes came out at 0.3 to 4 times the measured value."}, "notes": ["Mg and Zn are ordered here on sites with like surroundings, over which a real sample may mix them at random. The conductivity is the ordered model's. Scattering by disorder is left out, so the disordered alloy's may be several times lower, above all where it mixes unlike masses.", "An element's sites are numbered in the order in which the structure lists them.", "Wavevectors q are in the reciprocal axes of the conventional cell.", "The remaining notes are on the crystal's structure and ground state.", "The gap in r²SCAN+rVV10 is typically 20 to 30% too narrow, by our tests."], "caution": "Some of these results are doubtful; see the notes after them.", "values": {"conductivity_W_per_m_K": null}, "structure": {"cell": {"a": 10.282, "b": 4.124, "c": 10.606}, "sites": [["Mg", "4c", 0.0415, 0.25, 0.1271], ["Zn", "4c", 0.116, 0.25, 0.5494], ["Se", "4c", 0.3486, 0.25, 0.535], ["Se", "4c", 0.475, 0.25, 0.1433]], "relaxed_in": "r²SCAN+rVV10", "starting_structure": "a calculated one from the Alexandria database"}, "ground_state": {"method": "r²SCAN+rVV10", "program": "dft", "energy_above_hull_meV_per_atom": 148, "magnetic_order": "none"}, "notes_on_the_results": {"notes": ["The conductivity isn't settled, since the fitted force constants give imaginary phonons, among them one of 3i cm⁻¹ at q = (0, 0, 1/6) (in the Brillouin zone of Pnma), moving the atoms mostly along a, with 64% of its kinetic energy on Se (33% on Se1 and 32% on Se2) and 26% on Zn, which may be the fit's error or a real instability.", "With the imaginary modes simply left out, phono3py gives 2.0 W/(m K) at 600 K, as a mean over directions, with principal values from 1.2 to 2.8. That is by relaxation times and tunnelling, and without four-phonon scattering. It may be far off, and counts as no value. In our test in DFT, five real crystals with modes of up to 110i cm⁻¹ came out at 0.3 to 1.9 times their measured conductivities.", "A separate calculation of its harmonic spectrum, by frozen waves, found no imaginary mode at its own wavevectors.", "The remaining notes are on the crystal's structure and ground state.", "Another structure of this formula, one from Alexandria in space group Pna2_1, lies 124 meV per atom below the crystal."]}, "run_times": {"this_property": ["Drawing of randomly displaced supercells: 1 s on 4 vCPUs (AMD EPYC).", "r²SCAN+rVV10 single point, 90 runs: from 13 s (64 atoms, 4 k-points) to 72 s (80 atoms, 18 k-points) on 16 vCPUs, summing to 36 min.", "r²SCAN DFPT permittivity and Born charges with their ground state (16 atoms, 32 k-points, further k-points of its own for the field's response): 46 s on 16 vCPUs (AMD EPYC).", "phono3py, harmonic phonons, after a fit of force constants to given forces (16 atoms, 525 q-points): 44 s on 16 vCPUs (AMD EPYC).", "phono3py, phonon Boltzmann transport by relaxation times with three-phonon scattering, after a fit of force constants to given forces (16 atoms, 525 q-points): 2.7 min on 16 vCPUs (AMD EPYC).", "Together these used 11 vCPU-hours."]}}